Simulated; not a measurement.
{"material": "PtSi on GaN(10-10)", "family": "contacts to nitride semiconductors", "design": {"semiconductor": "GaN", "face": "(10-10)", "contact": "PtSi"}, "name": "PtSi on GaN(10-10)", "semiconductor": "GaN", "semiconductor_face": "(10-10)", "contact": "PtSi", "contact_structure": "MnP type", "contact_space_group": "Pnma", "spin": "none, so any magnetic order is left out", "terminating_element": null, "segregated_element": null, "method": "Periodic cells of alternating semiconductor and contact, each with two interfaces and its own orientation of the contact, which takes the strain. The learned potential PET-MAD chose each cell's endings and arrangement. Our DFT code then relaxed all but the semiconductor's middle in r²SCAN (PAW, 480 eV). A barrier joins r²SCAN's Fermi level to the bulk's HSE06 band edges through the electrostatic potential in that middle, with spin–orbit coupling in the valence edge. It and the interface energy are means of the cell's two interfaces. The interface energy is against the bulk semiconductor and the strained contact, whose strain energy is the learned potential's, at the chemical potentials given, and against the pure element for any added atoms. A relaxation has settled once its forces are under 0.12 eV/Å and the next step promises under 0.03 eV, or once they are under 0.35 eV/Å and two steps have gained under 0.03 eV.", "check_against_measurements": {"summary": "This method failed its comparison with measurements on such contacts. Against published electron barriers of 13 contacts on GaN and AlN, it was 1.16 eV off (root mean square), though studies of n-type and p-type layers differ by more than that among themselves. Within one study, the difference between two contacts was 1.00 eV off, which is worse than the 0.42 eV of predicting none. AlGaN₂, BN, most compounds and interface energies are unchecked. That comparison came before the search was made to favour stoichiometric faces, and a rerun of most of its cases was still worse than predicting none. The calculated gaps of GaN and AlN are 3.15 and 5.61 eV, against a measured 3.43 (Liu et al., MRS Proceedings) and 6.02 (Physical Review B 82, 075208, 2010). So these values are this method's, and aren't known to be a real contact's.", "properties": {}}, "notes": ["every interface is clean and at 0 K; the search lets the outer 3 to 4 Å of each crystal mix, which for a reactive metal can take up most or all of the contact, as that may be only 11 Å thick", "the search is short and can miss the lowest arrangement, and the barriers have no image lowering or band bending", "the k-mesh is shifted to leave out the zone's centre, so states at a band's very edge aren't sampled; a negative barrier means that the Fermi level lies in the band, and its size is rough", "VASP supplied the band edges' small steps from the k-mesh to the true extrema, and the spin–orbit shift"], "caution": "Some of these results are doubtful; see the notes after them.", "electron_barrier_eV": 0.86, "hole_barrier_eV": 2.29, "hse06_band_gap_eV": 3.15, "interface_energy_J_per_m2": 0.96, "values_are": "means over the cells", "cells_without_a_result": 0, "barrier_standard_error_eV": 0.19, "barrier_standard_error_is": "from the 0.27 eV by which such a contact's cells usually scatter", "chemical_potentials_against_the_elements_eV": {"Ga": -0.65, "N": -0.65, "Pt": -0.69, "Si": -0.69}, "cells": [{"contact_face": "(100)", "contact_strains_percent": [4.3, -1.5], "area_angstrom2": 66.2, "formula": "Ga62N65Pt25Si25", "electron_barrier_eV": 0.67, "hole_barrier_eV": 2.48, "interface_energy_J_per_m2": 0.88, "rough_electron_barriers_at_the_semiconductors_upper_and_lower_faces_from_the_field_in_its_middle_eV": [0.54, 0.8], "k_mesh": [4, 4, 1], "largest_force_eV_per_angstrom": 0.107, "relaxation_settled": true, "thickest_mixed_layer_angstrom": 1.7, "contact_atoms": 50, "contact_atoms_over_3.6_angstrom_from_the_semiconductors": 26, "structure_from_the_learned_potential": {"lattice_angstrom": [[3.188, 5.194, 0.0], [-9.565, 5.194, 0.0], [-0.98, 1.334, 33.76]], "species": ["Si", "Si", "Si", "Si", "Si", "Si", "Pt", "Pt", "Pt", "Pt", "Pt", "Pt", "N", "Si", "Ga", "Si", "N", "Ga", "Si", "N", "N", "N", "N", "N", "Ga", "N", "Ga", "Ga", "N", "Ga", "Ga", "N", "Ga", "Ga", "Ga", "N", "N", "N", "N", "N", "N", "N", "Ga", "Ga", "Ga", "Ga", "Ga", "N", "Ga", "N", "Ga", "N", "Ga", "N", "Ga", "N", "Ga", "N", "Ga", "N", "Ga", "N", "Ga", "N", "Ga", "N", "Ga", "N", "Ga", "N", "Ga", "N", "Ga", "N", "Ga", "N", "Ga", "N", "Ga", "N", "Ga", "N", "Ga", "N", "Ga", "N", "Ga", "N", "Ga", "N", "Ga", "N", "Ga", "N", "Ga", "N", "Ga", "N", "Ga", "N", "Ga", "N", "Ga", "N", "Ga", "N", "Ga", "N", "Ga", "N", "Ga", "Ga", "Ga", "Ga", "N", "N", "N", "N", "N", "Ga", "Ga", "N", "N", "N", "Ga", "Ga", "Ga", "N", "Ga", "Ga", "Ga", "N", "N", "N", "Ga", "N", "N", "N", "Ga", "N", "Ga", "Ga", "Si", "Si", "Si", "Si", "Pt", "Pt", "Pt", "Pt", "Pt", "Pt", "Pt", "Si", "Si", "Si", "Si", "Si", "Si", "Pt", "Pt", "Pt", "Pt", "Pt", "Pt", "Si", "Si", "Si", "Si", "Si", "Si", "Pt", "Pt", "Pt", "Pt", "Pt", "Pt"], "cartesian_positions_angstrom": [[-2.857, 3.003, -14.116], [-6.116, 4.746, -14.06], [0.233, 1.411, -14.067], [-6.15, 8.364, -13.323], [-0.457, 4.726, -12.9], [-2.696, 6.335, -12.902], [-8.068, 5.222, -12.526], [-5.069, 6.257, -12.492], [1.623, 5.68, -12.448], [1.212, 2.916, -12.398], [-5.159, 3.296, -12.228], [-2.036, 3.055, -12.027], [-1.72, 5.348, -11.761], [-4.285, 8.296, -11.612], [-4.791, 5.305, -10.207], [1.568, 5.166, -10.172], [-4.786, 3.344, -10.068], [-8.005, 5.3, -10.1], [-1.588, 5.152, -10.013], [1.572, 3.378, -10.088], [-4.701, 8.472, -9.925], [-1.574, 3.429, -9.855], [-0.01, 5.772, -9.334], [-3.018, 5.835, -9.236], [-3.206, 2.627, -9.245], [-0.19, 0.625, -9.234], [-0.001, 2.612, -9.197], [-6.394, 7.831, -9.205], [-6.396, 5.896, -9.168], [-3.082, 7.814, -9.09], [-3.181, 5.157, -7.35], [-3.209, 3.199, -7.367], [0.002, 5.163, -7.341], [-6.376, 5.206, -7.346], [-6.407, 10.384, -7.34], [0.016, 3.214, -7.344], [-6.381, 8.441, -7.355], [-3.169, 8.44, -7.293], [-1.589, 5.817, -6.454], [-4.767, 5.838, -6.46], [-7.988, 5.834, -6.455], [1.573, 5.836, -6.447], [-1.599, 2.595, -6.439], [-4.786, 7.798, -6.429], [-7.962, 7.788, -6.42], [-1.584, 7.778, -6.399], [-1.593, 5.188, -4.587], [-1.596, 3.235, -4.609], [1.592, 5.195, -4.586], [1.595, 3.24, -4.599], [-4.78, 5.198, -4.595], [-4.779, 3.241, -4.589], [-7.974, 5.193, -4.594], [-4.785, 8.432, -4.601], [-3.188, 2.599, -3.682], [0.0, 5.836, -3.682], [0.0, 2.599, -3.682], [0.0, 0.642, -3.682], [-3.188, 7.792, -3.682], [-3.188, 5.836, -3.682], [-6.377, 7.792, -3.682], [-6.377, 5.836, -3.682], [0.0, 5.196, -1.841], [0.0, 3.239, -1.841], [0.0, 0.002, -1.841], [-6.377, 8.433, -1.841], [-3.188, 5.196, -1.841], [-3.188, 3.239, -1.841], [-6.377, 5.196, -1.841], [-3.188, 8.433, -1.841], [-1.594, 2.599, -0.92], [1.594, 5.836, -0.92], [1.594, 2.599, -0.92], [-7.971, 5.836, -0.92], [-4.783, 2.599, -0.92], [-1.594, 5.836, -0.92], [-4.783, 7.792, -0.92], [-4.783, 5.836, -0.92], [1.594, 5.196, 0.92], [1.594, 3.239, 0.92], [-7.971, 5.196, 0.92], [-4.783, 8.433, 0.92], [-1.594, 5.196, 0.92], [-1.594, 3.239, 0.92], [-4.783, 5.196, 0.92], [-4.783, 3.239, 0.92], [0.0, 2.599, 1.841], [0.0, 0.642, 1.841], [-6.377, 7.792, 1.841], [-6.377, 5.836, 1.841], [-3.188, 2.599, 1.841], [0.0, 5.836, 1.841], [-3.188, 7.792, 1.841], [-3.188, 5.836, 1.841], [0.0, 0.002, 3.682], [-6.377, 8.433, 3.682], [-6.377, 5.196, 3.682], [-3.188, 8.433, 3.682], [0.0, 5.196, 3.682], [0.0, 3.239, 3.682], [-3.188, 5.196, 3.682], [-3.188, 3.239, 3.682], [1.599, 2.593, 4.578], [-7.97, 5.83, 4.614], [-4.781, 7.797, 4.601], [-4.784, 5.84, 4.608], [-1.597, 2.6, 4.587], [1.597, 5.84, 4.602], [-4.787, 2.602, 4.588], [-1.596, 5.839, 4.602], [1.603, 5.193, 6.419], [-1.596, 5.193, 6.419], [-4.783, 5.205, 6.431], [-7.963, 5.182, 6.438], [1.608, 3.238, 6.42], [-4.804, 3.251, 6.438], [-1.604, 3.236, 6.445], [-4.779, 8.424, 6.471], [0.003, 5.848, 7.33], [0.02, 2.583, 7.297], [-3.223, 2.607, 7.33], [0.01, 0.629, 7.374], [-3.184, 5.843, 7.362], [-6.374, 5.831, 7.386], [-6.39, 7.79, 7.361], [-3.179, 7.795, 7.385], [0.012, 5.178, 9.123], [0.035, 3.228, 9.125], [-3.17, 5.21, 9.172], [-6.383, 10.369, 9.195], [-6.344, 5.175, 9.193], [-3.267, 3.273, 9.186], [-6.432, 8.419, 9.215], [-3.17, 8.422, 9.269], [-1.628, 2.664, 9.925], [1.577, 5.881, 10.059], [-1.566, 5.835, 10.096], [-4.745, 5.877, 10.119], [-4.827, 7.867, 10.144], [-7.93, 5.757, 10.2], [1.546, 2.639, 10.284], [-1.588, 7.855, 10.35], [-7.884, 4.93, 11.768], [-1.375, 5.303, 11.777], [1.454, 5.846, 11.844], [-4.746, 5.767, 11.871], [-0.88, 3.06, 12.199], [1.635, 3.639, 12.57], [-5.351, 7.916, 12.685], [-3.468, 2.074, 12.814], [-5.893, 3.971, 12.758], [-2.898, 6.278, 13.237], [0.254, 0.687, 13.324], [-6.894, 6.228, 13.819], [-3.872, 4.286, 14.078], [-0.786, 2.615, 14.482], [-0.838, 6.137, 14.916], [-3.867, 7.933, 14.849], [2.448, 4.375, 14.909], [0.205, 4.208, 15.892], [-3.086, 5.884, 16.012], [-6.116, 7.559, 15.721], [-2.773, 2.9, 15.789], [-5.888, 4.658, 15.795], [0.567, 1.184, 15.988], [1.468, 6.098, 16.87], [-1.831, 7.83, 16.947], [-4.911, 9.491, 16.871], [-1.781, 4.386, 17.677], [-4.983, 6.017, 17.716], [1.456, 2.61, 17.659], [0.552, 4.605, 18.639], [-2.698, 6.381, 18.81], [-5.924, 8.066, 18.535], [-2.901, 2.404, 18.568], [-6.125, 4.068, 18.788], [0.23, 0.634, 18.619]]}, "structure_relaxed_in_r2scan": {"lattice_angstrom": [[3.188, 5.194, 0.0], [-9.565, 5.194, 0.0], [-0.954, 1.217, 33.753]], "species": ["Si", "Si", "Si", "Si", "Si", "Si", "Pt", "Pt", "Pt", "Pt", "Pt", "Pt", "N", "Si", "Ga", "Si", "N", "Ga", "Si", "N", "N", "N", "N", "N", "Ga", "N", "Ga", "Ga", "N", "Ga", "Ga", "N", "Ga", "Ga", "Ga", "N", "N", "N", "N", "N", "N", "N", "Ga", "Ga", "Ga", "Ga", "Ga", "N", "Ga", "N", "Ga", "N", "Ga", "N", "Ga", "N", "Ga", "N", "Ga", "N", "Ga", "N", "Ga", "N", "Ga", "N", "Ga", "N", "Ga", "N", "Ga", "N", "Ga", "N", "Ga", "N", "Ga", "N", "Ga", "N", "Ga", "N", "Ga", "N", "Ga", "N", "Ga", "N", "Ga", "N", "Ga", "N", "Ga", "N", "Ga", "N", "Ga", "N", "Ga", "N", "Ga", "N", "Ga", "N", "Ga", "N", "Ga", "N", "Ga", "N", "Ga", "Ga", "Ga", "Ga", "N", "N", "N", "N", "N", "Ga", "Ga", "N", "N", "N", "Ga", "Ga", "Ga", "N", "Ga", "Ga", "Ga", "N", "N", "N", "Ga", "N", "N", "N", "Ga", "N", "Ga", "Ga", "Si", "Si", "Si", "Si", "Pt", "Pt", "Pt", "Pt", "Pt", "Pt", "Pt", "Si", "Si", "Si", "Si", "Si", "Si", "Pt", "Pt", "Pt", "Pt", "Pt", "Pt", "Si", "Si", "Si", "Si", "Si", "Si", "Pt", "Pt", "Pt", "Pt", "Pt", "Pt"], "cartesian_positions_angstrom": [[-2.774, 3.095, -14.142], [-6.138, 4.773, -13.984], [0.236, 1.476, -14.073], [-6.178, 8.428, -13.298], [-0.466, 4.758, -12.874], [-2.693, 6.396, -12.864], [-8.145, 5.252, -12.534], [-5.056, 6.32, -12.526], [1.584, 5.756, -12.414], [1.172, 2.954, -12.452], [-5.19, 3.356, -12.204], [-2.053, 3.095, -12.019], [-1.708, 5.389, -11.74], [-4.315, 8.348, -11.623], [-4.801, 5.313, -10.254], [1.564, 5.195, -10.156], [-4.781, 3.365, -10.017], [-8.01, 5.324, -10.122], [-1.593, 5.184, -10.001], [1.58, 3.438, -10.001], [-4.694, 8.501, -9.906], [-1.58, 3.464, -9.82], [-0.011, 5.797, -9.308], [-3.023, 5.856, -9.22], [-3.205, 2.651, -9.233], [-0.19, 0.662, -9.232], [0.002, 2.647, -9.194], [-6.386, 7.851, -9.208], [-6.403, 5.918, -9.18], [-3.086, 7.828, -9.089], [-3.183, 5.168, -7.364], [-3.208, 3.213, -7.337], [0.001, 5.175, -7.349], [-6.377, 5.216, -7.37], [-6.405, 10.396, -7.357], [0.013, 3.23, -7.316], [-6.373, 8.455, -7.336], [-3.171, 8.454, -7.275], [-1.591, 5.826, -6.445], [-4.769, 5.846, -6.458], [-7.986, 5.843, -6.453], [1.574, 5.842, -6.44], [-1.598, 2.602, -6.437], [-4.784, 7.806, -6.43], [-7.959, 7.798, -6.426], [-1.588, 7.787, -6.4], [-1.593, 5.189, -4.597], [-1.596, 3.237, -4.592], [1.592, 5.194, -4.596], [1.597, 3.241, -4.585], [-4.781, 5.2, -4.608], [-4.78, 3.244, -4.574], [-7.974, 5.196, -4.607], [-4.784, 8.435, -4.586], [-3.188, 2.599, -3.682], [0.0, 5.836, -3.682], [0.0, 2.599, -3.682], [0.0, 0.642, -3.682], [-3.188, 7.792, -3.682], [-3.188, 5.836, -3.682], [-6.377, 7.792, -3.682], [-6.377, 5.836, -3.682], [0.0, 5.196, -1.841], [0.0, 3.239, -1.841], [0.0, 0.002, -1.841], [-6.377, 8.433, -1.841], [-3.188, 5.196, -1.841], [-3.188, 3.239, -1.841], [-6.377, 5.196, -1.841], [-3.188, 8.433, -1.841], [-1.594, 2.599, -0.92], [1.594, 5.836, -0.92], [1.594, 2.599, -0.92], [-7.971, 5.836, -0.92], [-4.783, 2.599, -0.92], [-1.594, 5.836, -0.92], [-4.783, 7.792, -0.92], [-4.783, 5.836, -0.92], [1.594, 5.196, 0.92], [1.594, 3.239, 0.92], [-7.971, 5.196, 0.92], [-4.783, 8.433, 0.92], [-1.594, 5.196, 0.92], [-1.594, 3.239, 0.92], [-4.783, 5.196, 0.92], [-4.783, 3.239, 0.92], [0.0, 2.599, 1.841], [0.0, 0.642, 1.841], [-6.377, 7.792, 1.841], [-6.377, 5.836, 1.841], [-3.188, 2.599, 1.841], [0.0, 5.836, 1.841], [-3.188, 7.792, 1.841], [-3.188, 5.836, 1.841], [0.0, 0.002, 3.682], [-6.377, 8.433, 3.682], [-6.377, 5.196, 3.682], [-3.188, 8.433, 3.682], [0.0, 5.196, 3.682], [0.0, 3.239, 3.682], [-3.188, 5.196, 3.682], [-3.188, 3.239, 3.682], [1.596, 2.595, 4.585], [-7.971, 5.833, 4.606], [-4.782, 7.797, 4.603], [-4.783, 5.841, 4.598], [-1.598, 2.602, 4.598], [1.597, 5.841, 4.597], [-4.787, 2.601, 4.595], [-1.594, 5.838, 4.596], [1.6, 5.197, 6.429], [-1.596, 5.197, 6.429], [-4.782, 5.206, 6.433], [-7.968, 5.187, 6.445], [1.591, 3.243, 6.412], [-4.806, 3.252, 6.429], [-1.613, 3.24, 6.444], [-4.788, 8.43, 6.45], [0.004, 5.853, 7.333], [0.007, 2.589, 7.319], [-3.233, 2.616, 7.355], [0.006, 0.635, 7.375], [-3.185, 5.849, 7.35], [-6.373, 5.842, 7.366], [-6.397, 7.799, 7.354], [-3.19, 7.803, 7.384], [0.017, 5.186, 9.141], [0.016, 3.239, 9.13], [-3.17, 5.225, 9.18], [-6.386, 10.374, 9.215], [-6.334, 5.184, 9.188], [-3.291, 3.287, 9.19], [-6.446, 8.431, 9.183], [-3.2, 8.439, 9.226], [-1.661, 2.677, 9.964], [1.583, 5.89, 10.082], [-1.561, 5.864, 10.077], [-4.738, 5.901, 10.103], [-4.847, 7.878, 10.132], [-7.926, 5.766, 10.179], [1.552, 2.626, 10.261], [-1.639, 7.906, 10.383], [-7.808, 4.931, 11.762], [-1.366, 5.301, 11.743], [1.482, 5.835, 11.879], [-4.727, 5.782, 11.884], [-0.865, 3.077, 12.195], [1.639, 3.628, 12.516], [-5.357, 7.943, 12.632], [-3.411, 2.009, 12.838], [-5.798, 3.873, 12.627], [-2.846, 6.172, 13.25], [0.28, 0.647, 13.303], [-6.823, 6.206, 13.768], [-3.881, 4.251, 14.111], [-0.712, 2.534, 14.462], [-0.755, 6.079, 14.893], [-3.806, 7.909, 14.761], [2.517, 4.308, 14.857], [0.292, 4.138, 15.837], [-3.016, 5.889, 16.016], [-6.03, 7.524, 15.678], [-2.717, 2.87, 15.755], [-5.879, 4.663, 15.703], [0.684, 1.118, 15.964], [1.561, 6.067, 16.835], [-1.793, 7.848, 16.933], [-4.84, 9.431, 16.898], [-1.704, 4.38, 17.669], [-4.918, 5.978, 17.715], [1.492, 2.534, 17.687], [0.618, 4.575, 18.562], [-2.592, 6.359, 18.803], [-5.898, 8.004, 18.494], [-2.802, 2.382, 18.531], [-5.994, 4.036, 18.779], [0.241, 0.575, 18.593]]}}, {"contact_face": "(010)", "contact_strains_percent": [3.5, -4.2], "area_angstrom2": 66.2, "formula": "Ga63N65Pt36Si36", "electron_barrier_eV": 1.05, "hole_barrier_eV": 2.1, "interface_energy_J_per_m2": 1.03, "rough_electron_barriers_at_the_semiconductors_upper_and_lower_faces_from_the_field_in_its_middle_eV": [1.17, 0.93], "k_mesh": [4, 4, 1], "largest_force_eV_per_angstrom": 0.068, "relaxation_settled": true, "thickest_mixed_layer_angstrom": 1.6, "contact_atoms": 72, "contact_atoms_over_3.6_angstrom_from_the_semiconductors": 52, "structure_from_the_learned_potential": {"lattice_angstrom": [[3.188, 5.194, 0.0], [-9.565, 5.194, 0.0], [-4.382, -0.091, 38.844]], "species": ["Pt", "Si", "Si", "Si", "Si", "Pt", "Pt", "Pt", "Pt", "Pt", "Si", "Pt", "Si", "Pt", "Si", "Si", "N", "N", "N", "Ga", "Ga", "N", "Ga", "Si", "N", "Ga", "Ga", "N", "Ga", "N", "Ga", "N", "N", "N", "Ga", "N", "Ga", "N", "Ga", "N", "Ga", "N", "N", "N", "Ga", "N", "Ga", "Ga", "Ga", "Ga", "N", "Ga", "N", "Ga", "N", "Ga", "N", "Ga", "N", "Ga", "N", "Ga", "N", "Ga", "N", "Ga", "N", "Ga", "N", "Ga", "N", "Ga", "N", "Ga", "N", "Ga", "N", "Ga", "N", "Ga", "N", "Ga", "N", "Ga", "N", "Ga", "N", "Ga", "N", "Ga", "N", "Ga", "N", "Ga", "N", "Ga", "N", "Ga", "N", "Ga", "N", "Ga", "N", "Ga", "N", "Ga", "N", "Ga", "N", "Ga", "N", "Ga", "N", "Ga", "Ga", "N", "Ga", "N", "Ga", "N", "N", "Ga", "Ga", "N", "N", "Ga", "N", "Ga", "N", "N", "Ga", "N", "Ga", "N", "Ga", "N", "Ga", "Ga", "N", "N", "Ga", "Ga", "N", "Ga", "N", "Si", "Si", "Pt", "Pt", "Si", "Pt", "Pt", "Pt", "Pt", "Si", "Si", "Pt", "Si", "Si", "Pt", "Pt", "Pt", "Si", "Si", "Si", "Si", "Pt", "Pt", "Si", "Si", "Pt", "Pt", "Pt", "Pt", "Si", "Si", "Pt", "Pt", "Si", "Si", "Si", "Si", "Pt", "Pt", "Si", "Si", "Pt", "Pt", "Pt", "Pt", "Si", "Si", "Pt", "Pt", "Si", "Si", "Si", "Si", "Pt", "Pt"], "cartesian_positions_angstrom": [[-7.873, 5.21, -14.519], [-7.55, 7.707, -14.281], [-2.832, 5.095, -14.041], [-3.958, 8.12, -14.137], [0.847, 5.556, -14.044], [-0.307, 1.989, -13.878], [-5.23, 4.383, -13.812], [-3.039, 2.694, -13.821], [-5.893, 8.219, -12.78], [-1.099, 5.703, -12.496], [-9.323, 5.395, -12.451], [-3.827, 6.478, -12.358], [-6.421, 5.954, -12.406], [1.222, 4.155, -12.214], [-1.257, 3.352, -12.064], [-1.853, 7.918, -11.997], [-7.893, 5.698, -11.484], [-4.819, 3.278, -10.297], [-1.572, 3.188, -10.285], [-4.781, 5.296, -10.224], [-1.588, 5.246, -10.117], [1.58, 3.287, -10.027], [1.62, 5.172, -9.963], [-7.938, 5.148, -9.863], [-4.801, 8.641, -9.826], [-3.201, 2.626, -9.312], [-3.215, 7.821, -9.214], [-3.191, 5.844, -9.192], [0.03, 2.6, -9.228], [0.004, 5.879, -9.176], [-6.395, 7.823, -9.2], [0.115, 0.626, -9.172], [-6.445, 5.816, -9.168], [-3.188, 3.241, -7.452], [-3.188, 5.196, -7.345], [-0.029, 3.229, -7.383], [-0.008, 5.187, -7.328], [-3.15, 8.42, -7.352], [-6.36, 5.178, -7.301], [-6.402, 8.405, -7.316], [-6.371, 10.348, -7.282], [1.588, 5.833, -6.444], [-1.592, 5.832, -6.438], [-4.77, 5.837, -6.435], [-1.612, 2.597, -6.459], [-7.969, 5.823, -6.42], [-1.572, 7.787, -6.445], [-4.774, 7.794, -6.437], [-7.993, 7.78, -6.424], [-1.595, 5.192, -4.588], [-1.601, 3.234, -4.621], [1.592, 5.195, -4.585], [1.585, 3.24, -4.6], [-4.779, 5.193, -4.586], [-4.774, 3.237, -4.612], [-7.969, 5.188, -4.574], [-4.78, 8.429, -4.601], [-3.188, 2.599, -3.682], [0.0, 5.836, -3.682], [0.0, 2.599, -3.682], [0.0, 0.642, -3.682], [-3.188, 7.792, -3.682], [-3.188, 5.836, -3.682], [-6.377, 7.792, -3.682], [-6.377, 5.836, -3.682], [0.0, 5.196, -1.841], [0.0, 3.239, -1.841], [0.0, 0.002, -1.841], [-6.377, 8.433, -1.841], [-3.188, 5.196, -1.841], [-3.188, 3.239, -1.841], [-6.377, 5.196, -1.841], [-3.188, 8.433, -1.841], [-1.594, 2.599, -0.92], [1.594, 5.836, -0.92], [1.594, 2.599, -0.92], [-7.971, 5.836, -0.92], [-4.783, 2.599, -0.92], [-1.594, 5.836, -0.92], [-4.783, 7.792, -0.92], [-4.783, 5.836, -0.92], [1.594, 5.196, 0.92], [1.594, 3.239, 0.92], [-7.971, 5.196, 0.92], [-4.783, 8.433, 0.92], [-1.594, 5.196, 0.92], [-1.594, 3.239, 0.92], [-4.783, 5.196, 0.92], [-4.783, 3.239, 0.92], [0.0, 2.599, 1.841], [0.0, 0.642, 1.841], [-6.377, 7.792, 1.841], [-6.377, 5.836, 1.841], [-3.188, 2.599, 1.841], [0.0, 5.836, 1.841], [-3.188, 7.792, 1.841], [-3.188, 5.836, 1.841], [0.0, 0.002, 3.682], [-6.377, 8.433, 3.682], [-6.377, 5.196, 3.682], [-3.188, 8.433, 3.682], [0.0, 5.196, 3.682], [0.0, 3.239, 3.682], [-3.188, 5.196, 3.682], [-3.188, 3.239, 3.682], [1.592, 2.593, 4.573], [-7.974, 5.833, 4.595], [-4.774, 7.788, 4.591], [-4.776, 5.832, 4.609], [-1.598, 2.603, 4.584], [1.587, 5.841, 4.602], [-4.784, 2.601, 4.6], [-1.591, 5.837, 4.622], [-7.972, 5.188, 6.424], [1.579, 5.196, 6.429], [1.585, 3.243, 6.407], [-4.764, 5.196, 6.449], [-1.608, 3.253, 6.424], [-1.59, 5.207, 6.464], [-4.762, 8.425, 6.441], [-4.782, 3.238, 6.453], [-6.377, 7.765, 7.276], [-0.014, 2.61, 7.291], [-0.022, 0.659, 7.325], [-6.376, 5.816, 7.331], [-3.19, 2.606, 7.345], [-3.168, 5.834, 7.415], [-3.174, 7.789, 7.39], [0.011, 5.842, 7.43], [-6.414, 8.456, 9.082], [-6.375, 10.372, 9.139], [-0.021, 3.28, 9.142], [-6.364, 5.186, 9.194], [-3.177, 3.243, 9.187], [-3.198, 5.219, 9.278], [-3.168, 8.422, 9.266], [0.02, 5.22, 9.279], [-7.984, 7.735, 9.89], [-7.996, 5.826, 9.954], [-4.803, 5.877, 10.068], [-4.83, 7.828, 10.081], [-1.594, 2.641, 10.086], [1.656, 5.803, 10.242], [-4.754, 2.718, 10.28], [-1.557, 5.878, 10.291], [-1.57, 5.304, 11.975], [-1.021, 0.71, 11.963], [-8.087, 6.559, 12.106], [-5.54, 5.423, 12.17], [-5.907, 7.79, 12.218], [-3.445, 3.763, 12.244], [-0.738, 3.068, 12.388], [-6.319, 9.662, 13.7], [0.514, 5.197, 13.701], [-7.037, 4.928, 13.862], [-3.782, 5.512, 13.801], [-1.677, 6.92, 13.796], [1.266, 2.874, 13.846], [-2.456, 2.376, 13.878], [-4.365, 7.759, 14.221], [-8.286, 6.412, 15.648], [-3.517, 3.828, 15.607], [2.079, 5.806, 15.578], [-2.675, 8.425, 15.746], [-1.464, 5.384, 15.612], [-6.273, 7.987, 15.648], [-0.783, 3.095, 15.588], [-5.577, 5.687, 15.894], [1.122, 2.849, 17.461], [-3.611, 5.45, 17.47], [0.499, 5.147, 17.363], [-4.278, 7.738, 17.629], [-1.553, 6.998, 17.461], [-6.364, 9.586, 17.449], [-2.342, 2.416, 17.416], [-7.157, 4.996, 17.561], [-8.306, 6.405, 19.281], [-3.52, 3.817, 19.26], [2.072, 5.816, 19.22], [-2.718, 8.412, 19.362], [-1.445, 5.385, 19.29], [-6.207, 7.98, 19.315], [-0.786, 3.102, 19.19], [-5.575, 5.693, 19.422], [1.189, 2.847, 21.092], [-3.666, 5.45, 21.109], [0.508, 5.139, 20.923], [-4.273, 7.743, 21.249], [-1.581, 7.001, 21.142], [-6.321, 9.587, 21.159], [-2.387, 2.41, 21.016], [-7.105, 5.014, 21.199], [-8.295, 6.396, 22.947], [-3.538, 3.837, 22.924], [2.107, 5.865, 22.763], [-2.735, 8.401, 23.067], [-1.506, 5.421, 22.96], [-6.149, 8.005, 23.05], [-0.785, 3.126, 22.656], [-5.581, 5.688, 23.09]]}, "structure_relaxed_in_r2scan": {"lattice_angstrom": [[3.188, 5.194, 0.0], [-9.565, 5.194, 0.0], [-4.395, -0.029, 38.845]], "species": ["Pt", "Si", "Si", "Si", "Si", "Pt", "Pt", "Pt", "Pt", "Pt", "Si", "Pt", "Si", "Pt", "Si", "Si", "N", "N", "N", "Ga", "Ga", "N", "Ga", "Si", "N", "Ga", "Ga", "N", "Ga", "N", "Ga", "N", "N", "N", "Ga", "N", "Ga", "N", "Ga", "N", "Ga", "N", "N", "N", "Ga", "N", "Ga", "Ga", "Ga", "Ga", "N", "Ga", "N", "Ga", "N", "Ga", "N", "Ga", "N", "Ga", "N", "Ga", "N", "Ga", "N", "Ga", "N", "Ga", "N", "Ga", "N", "Ga", "N", "Ga", "N", "Ga", "N", "Ga", "N", "Ga", "N", "Ga", "N", "Ga", "N", "Ga", "N", "Ga", "N", "Ga", "N", "Ga", "N", "Ga", "N", "Ga", "N", "Ga", "N", "Ga", "N", "Ga", "N", "Ga", "N", "Ga", "N", "Ga", "N", "Ga", "N", "Ga", "N", "Ga", "Ga", "N", "Ga", "N", "Ga", "N", "N", "Ga", "Ga", "N", "N", "Ga", "N", "Ga", "N", "N", "Ga", "N", "Ga", "N", "Ga", "N", "Ga", "Ga", "N", "N", "Ga", "Ga", "N", "Ga", "N", "Si", "Si", "Pt", "Pt", "Si", "Pt", "Pt", "Pt", "Pt", "Si", "Si", "Pt", "Si", "Si", "Pt", "Pt", "Pt", "Si", "Si", "Si", "Si", "Pt", "Pt", "Si", "Si", "Pt", "Pt", "Pt", "Pt", "Si", "Si", "Pt", "Pt", "Si", "Si", "Si", "Si", "Pt", "Pt", "Si", "Si", "Pt", "Pt", "Pt", "Pt", "Si", "Si", "Pt", "Pt", "Si", "Si", "Si", "Si", "Pt", "Pt"], "cartesian_positions_angstrom": [[-7.861, 5.158, -14.551], [-7.583, 7.651, -14.307], [-2.841, 5.125, -14.084], [-3.906, 8.06, -14.162], [0.834, 5.554, -14.036], [-0.316, 1.973, -13.884], [-5.214, 4.337, -13.802], [-3.014, 2.7, -13.887], [-5.889, 8.242, -12.91], [-1.112, 5.726, -12.513], [-9.264, 5.378, -12.48], [-3.85, 6.458, -12.336], [-6.364, 5.975, -12.414], [1.258, 4.18, -12.209], [-1.238, 3.377, -12.1], [-1.912, 7.916, -11.984], [-7.841, 5.687, -11.491], [-4.833, 3.303, -10.291], [-1.572, 3.22, -10.31], [-4.776, 5.338, -10.213], [-1.595, 5.272, -10.134], [1.581, 3.31, -10.002], [1.614, 5.192, -9.985], [-7.924, 5.173, -9.859], [-4.796, 8.685, -9.723], [-3.206, 2.641, -9.338], [-3.212, 7.837, -9.201], [-3.179, 5.864, -9.158], [0.025, 2.617, -9.243], [0.002, 5.897, -9.174], [-6.399, 7.846, -9.195], [0.112, 0.651, -9.185], [-6.442, 5.847, -9.143], [-3.188, 3.248, -7.453], [-3.184, 5.204, -7.342], [-0.035, 3.239, -7.38], [-0.009, 5.197, -7.344], [-3.142, 8.431, -7.323], [-6.362, 5.186, -7.306], [-6.408, 8.418, -7.292], [-6.37, 10.356, -7.308], [1.591, 5.837, -6.445], [-1.586, 5.835, -6.424], [-4.771, 5.843, -6.425], [-1.615, 2.6, -6.469], [-7.975, 5.829, -6.415], [-1.566, 7.79, -6.446], [-4.775, 7.802, -6.441], [-8.0, 7.786, -6.43], [-1.594, 5.19, -4.592], [-1.602, 3.233, -4.617], [1.593, 5.196, -4.596], [1.583, 3.242, -4.59], [-4.78, 5.195, -4.591], [-4.771, 3.239, -4.602], [-7.971, 5.189, -4.583], [-4.779, 8.431, -4.591], [-3.188, 2.599, -3.682], [0.0, 5.836, -3.682], [0.0, 2.599, -3.682], [0.0, 0.642, -3.682], [-3.188, 7.792, -3.682], [-3.188, 5.836, -3.682], [-6.377, 7.792, -3.682], [-6.377, 5.836, -3.682], [0.0, 5.196, -1.841], [0.0, 3.239, -1.841], [0.0, 0.002, -1.841], [-6.377, 8.433, -1.841], [-3.188, 5.196, -1.841], [-3.188, 3.239, -1.841], [-6.377, 5.196, -1.841], [-3.188, 8.433, -1.841], [-1.594, 2.599, -0.92], [1.594, 5.836, -0.92], [1.594, 2.599, -0.92], [-7.971, 5.836, -0.92], [-4.783, 2.599, -0.92], [-1.594, 5.836, -0.92], [-4.783, 7.792, -0.92], [-4.783, 5.836, -0.92], [1.594, 5.196, 0.92], [1.594, 3.239, 0.92], [-7.971, 5.196, 0.92], [-4.783, 8.433, 0.92], [-1.594, 5.196, 0.92], [-1.594, 3.239, 0.92], [-4.783, 5.196, 0.92], [-4.783, 3.239, 0.92], [0.0, 2.599, 1.841], [0.0, 0.642, 1.841], [-6.377, 7.792, 1.841], [-6.377, 5.836, 1.841], [-3.188, 2.599, 1.841], [0.0, 5.836, 1.841], [-3.188, 7.792, 1.841], [-3.188, 5.836, 1.841], [0.0, 0.002, 3.682], [-6.377, 8.433, 3.682], [-6.377, 5.196, 3.682], [-3.188, 8.433, 3.682], [0.0, 5.196, 3.682], [0.0, 3.239, 3.682], [-3.188, 5.196, 3.682], [-3.188, 3.239, 3.682], [1.591, 2.59, 4.582], [-7.975, 5.83, 4.586], [-4.774, 7.786, 4.602], [-4.775, 5.83, 4.599], [-1.598, 2.6, 4.592], [1.585, 5.838, 4.595], [-4.785, 2.596, 4.608], [-1.589, 5.833, 4.616], [-7.976, 5.18, 6.427], [1.573, 5.187, 6.433], [1.581, 3.234, 6.405], [-4.763, 5.186, 6.45], [-1.61, 3.243, 6.423], [-1.589, 5.196, 6.471], [-4.764, 8.416, 6.444], [-4.785, 3.227, 6.45], [-6.38, 7.753, 7.292], [-0.017, 2.598, 7.305], [-0.029, 0.65, 7.31], [-6.377, 5.806, 7.305], [-3.194, 2.594, 7.357], [-3.167, 5.822, 7.401], [-3.175, 7.775, 7.409], [0.009, 5.83, 7.432], [-6.417, 8.443, 9.086], [-6.38, 10.358, 9.135], [-0.024, 3.272, 9.143], [-6.365, 5.167, 9.181], [-3.18, 3.228, 9.183], [-3.21, 5.198, 9.278], [-3.16, 8.404, 9.272], [0.019, 5.205, 9.298], [-7.984, 7.718, 9.899], [-7.996, 5.822, 9.898], [-4.814, 5.869, 10.023], [-4.831, 7.812, 10.104], [-1.6, 2.636, 10.101], [1.663, 5.808, 10.242], [-4.752, 2.68, 10.308], [-1.57, 5.848, 10.288], [-1.602, 5.291, 11.989], [-0.998, 0.715, 11.966], [-8.093, 6.534, 12.087], [-5.581, 5.365, 12.125], [-5.88, 7.755, 12.243], [-3.462, 3.785, 12.207], [-0.735, 3.078, 12.395], [-6.33, 9.642, 13.722], [0.534, 5.217, 13.682], [-7.04, 4.95, 13.856], [-3.811, 5.546, 13.763], [-1.652, 6.94, 13.752], [1.272, 2.878, 13.809], [-2.468, 2.411, 13.86], [-4.33, 7.799, 14.205], [-8.285, 6.448, 15.636], [-3.507, 3.863, 15.577], [2.08, 5.845, 15.552], [-2.655, 8.479, 15.719], [-1.472, 5.43, 15.578], [-6.244, 8.019, 15.654], [-0.772, 3.154, 15.566], [-5.562, 5.736, 15.888], [1.117, 2.875, 17.424], [-3.609, 5.472, 17.444], [0.537, 5.168, 17.372], [-4.253, 7.762, 17.571], [-1.508, 7.028, 17.431], [-6.334, 9.627, 17.458], [-2.322, 2.471, 17.389], [-7.133, 5.027, 17.536], [-8.307, 6.456, 19.246], [-3.51, 3.869, 19.265], [2.068, 5.846, 19.222], [-2.71, 8.439, 19.321], [-1.407, 5.432, 19.263], [-6.173, 8.028, 19.291], [-0.793, 3.143, 19.197], [-5.567, 5.746, 19.358], [1.181, 2.884, 21.055], [-3.685, 5.474, 21.107], [0.528, 5.165, 20.951], [-4.228, 7.776, 21.199], [-1.55, 7.025, 21.113], [-6.285, 9.623, 21.128], [-2.373, 2.45, 21.01], [-7.079, 5.065, 21.144], [-8.279, 6.455, 22.869], [-3.548, 3.896, 22.944], [2.13, 5.892, 22.764], [-2.734, 8.45, 23.05], [-1.493, 5.455, 22.955], [-6.114, 8.063, 23.032], [-0.804, 3.142, 22.656], [-5.582, 5.75, 23.008]]}}], "notes_on_the_results": {"known_limit": "This design's search didn't favour stoichiometric faces.", "notes": ["in cells 1 and 2 one or more of the contact's atoms have at least four N neighbours, as in their nitride, which the mixed layer's thickness can miss; the barrier is that of this reacted interface", "the chemical potentials given are in the middle of the range that the two crystals allow; the search could add or remove atoms at those, as if from a reservoir, and the interface energy includes what that gained; had the two crystals been their only source, with pure elements left over, the same cells would give about 1.2 J/m², or less if those elements reacted in turn", "in all of its cells the two crystals have mixed, so the interface isn't abrupt: the barrier there is that of the mixed layer found, and not of the contact's own crystal and face, and the interface energy includes the heat of that reaction, as far as this thin cell and short search let it go"]}, "run_times": ["structure search with the learned potential PET-MAD, 2 runs (177 to 200 atoms): 922 to 1,088 s each on 16 vCPUs (AMD EPYC).", "r²SCAN relaxation in our DFT code, 2 runs (177 to 200 atoms): 437 to 883 s each on 16 vCPUs (Intel Xeon).", "r²SCAN single point in our DFT code (177 atoms): 1,115 s on 16 vCPUs (AMD EPYC).", "r²SCAN single point in our DFT code (200 atoms): 366 s on 16 vCPUs (Intel Xeon)."]}